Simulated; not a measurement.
{"formula": "Cd2SnSiAs4", "space_group": "I-4", "property": "large polarons", "method": {"name": "r²SCAN+rVV10, by Fröhlich's model and Feynman's solution of it, from the band masses, the Born charges and the vibrations at Γ, with the response to a field in r²SCAN", "program": "dft", "known_error": "In our tests on six simple semiconductors and halides, the electrons' coupling lay within 20% of the value that follows from measurements in five (listed by Devreese, arXiv:cond-mat/0004497) and was half of it in CuCl (whose measured phonon we took from memory), and holes, edges of d or f bands and compounds of Pb, Bi or Po weren't tested."}, "notes": ["Spin–orbit coupling is left out. Where an edge is made of the levels of Sn or As, other than s levels, it can change that carrier's mass severalfold, and the other values change with the mass.", "Masses are in electron masses, at the polar phonons' energy from each band edge, and α is the Fröhlich coupling. The model leaves out short-range forces, which can trap a carrier whatever its α."], "caution": "Some of these results are doubtful; see the notes after them.", "values": {"electron_frohlich_coupling": 0.07, "electron_polaron_binding_meV": 1.8, "electron_polaron_mass_m_e": 0.049, "hole_frohlich_coupling": 0.189, "hole_polaron_binding_meV": 4.9, "hole_polaron_mass_m_e": 0.34, "mean_longitudinal_polar_phonon_meV": 26}, "structure": {"cell": {"a": 5.999, "c": 11.454}, "sites": [["Cd", "2a", 0, 0, 0], ["Cd", "2c", 0, 0.5, 0.25], ["Sn", "2b", 0, 0, 0.5], ["Si", "2d", 0, 0.5, 0.75], ["As", "8g", 0.228, 0.2697, 0.6333]], "relaxed_in": "r²SCAN+rVV10", "starting_structure": "a calculated one, made by putting other elements into a structure from the Materials Project or the Crystallography Open Database and relaxing it with the learned potential PET-OMat"}, "ground_state": {"method": "r²SCAN+rVV10", "program": "dft", "energy_above_hull_meV_per_atom": 2, "magnetic_order": "none"}, "notes_on_the_results": {"notes": ["ε∞ is 12.61 and ε₀ is 15.3, and 1/ε∞ − 1/ε₀, as a mean over directions, is 0.0137. The longitudinal polar modes that screen most lie between 20 and 48 meV.", "Electrons, at Γ: the conductivity mass is 0.049, and α uses ⟨√m⟩² = 0.047. Summed over the polar modes, α is 0.07, and with a mean phonon of 26 meV the length √(ħ/2mω) is 55.7 Å. The polaron is bound by 1.8 meV, and its mass is 0.049.", "Holes, at Γ: the conductivity mass is 0.32, and α uses ⟨√m⟩² = 0.33. Summed over the polar modes, α is 0.19, and with a mean phonon of 26 meV the length √(ħ/2mω) is 21.1 Å. The polaron is bound by 4.9 meV, and its mass is 0.34. With the band's anisotropy, the coupling adds to the polaron's mass, to first order, as α = 0.25 would in a round band. By direction and band, the masses run from about 0.047 to 0.71 or more, so one mass stands for them only roughly.", "Each band within 0.12 eV of an edge is calculated out to 0.4 Å⁻¹ from it, and interpolated smoothly between the calculated directions. The conductivity mass is from the carriers' mean squared speed in those bands, by Boltzmann's weights. Their kT is set to two fifths of the phonons' energy, so that a parabolic band's current would be carried at that energy.", "For the coupling and the range of masses, a band is taken as a parabola in each direction, which understates α and the polaron's mass where it flattens further out. Where it doesn't reach the phonons' energy, the parabola is fitted where it comes nearest to that, and is rough. In the coupling, a split-off band counts by its Boltzmann factor at 300 K, or is left out if it's over 0.04 eV away and flat in some direction. A polaron's mass is the conductivity mass times the factor that Feynman's whole solution gives for the ellipsoid that best fits its band.", "With so narrow a calculated gap, ε∞ and a light band's mass can be far off, and the polarons' values with them.", "The remaining notes are on the crystal's structure and ground state.", "At its size, the gap in r²SCAN+rVV10 is typically 20 to 40% too narrow, by our tests, and can be under half the real one."]}, "run_times": {"this_property": ["r²SCAN+rVV10 finite-difference Γ-point phonons with their ground state (8 atoms, 200 k-points): 3.3 min on 16 vCPUs (AMD EPYC).", "r²SCAN DFPT permittivity and Born charges with their ground state (8 atoms, 200 k-points, 5,280-point k-mesh for the field's response in a reduced basis): 23 min on 32 vCPUs (AMD EPYC).", "r²SCAN+rVV10 single point with band energies, 2 runs (8 atoms, 128 k-points): 35 s (bands at 49 k-points) and 1.7 min (bands at 169 k-points) on 4 vCPUs.", "Together these used 13 vCPU-hours."]}}